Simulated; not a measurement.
{"film": "amorphous In–Ga–Zn oxide (In:Ga:Zn = 2:1:1)", "defect": "an oxygen vacancy", "method": "Plane-wave PAW DFT in VASP 6.6.1, with the potentials In_d, Ga_d_GW, Zn, O and H, at 450 eV, in a periodic amorphous cell of about 72 metal atoms, made self-consistent at the one k-point (¼, ¼, ¼). Each run begins with a rough one in PBEsol, which in a charged cell gives a BRMIX warning, as it starts from neutral atoms. Every run is a single point at a structure that r²SCAN relaxed in our DFT code, in a cell that a learned potential had quenched. A defect's structure is a minimum from a search about one site. It needn't be the lowest there, nor its charge the stable one. The cell has one defect for about 100 O, and a uniform background cancels any charge. Its O are matched to the perfect film's by the least movement, which also names any vacant site, and a distance from the defect is from the nearest of that site and its H. r²SCAN and LAK are meta-GGAs, and HSE06 is a screened hybrid. A hyperfine coupling, as ESR or ENDOR sees it, is between the cell's one unpaired electron and a nucleus, with the atoms at rest, scalar relativity and no spin–orbit coupling. It has an isotropic (Fermi contact) part and a dipolar one, and its principal values include both. The core's polarisation is included for O, and left out for the metals. The nuclear g-factors are 5.586 for ¹H, −0.758 for ¹⁷O, 1.231 for ¹¹⁵In, 1.344 for ⁶⁹Ga and 0.350 for ⁶⁷Zn, from PySCF's table. An atom's spin is that within its own sphere, so the atoms' spins add up to less than one, and H's small sphere holds only about 37% of a neutral H atom's. The spread is the share of the atoms over which the spin lies, by the participation ratio of their spins' sizes. The pattern's standard deviation is that in field of all the ESR lines together, resolved splittings included, from the couplings of all the cell's In, Ga and H, taken as those isotopes, over all directions, at a g of 2 and in a much greater field. It isn't one line's width, and where one nucleus gives most of it, ESR may see separate lines. In, Ga and Zn count as bonded to O within 2.65, 2.35 and 2.5 Å, and to H within 2.45, 2.2 and 2.25, and H to O within 1.3.", "film's_making": "The film is modelled by 8 cubic, periodic and stoichiometric cells of 171 atoms, with no surface and no hydrogen of their own. A learned potential cooled each from a melt, at 10 K/ps from 1,900 to 700 K, at no pressure. r²SCAN relaxed the cells to zero pressure, though a cube keeps a shear stress of about 1 GPa, and aged them: it put a vacancy (neutral, and +2) or a proton at each O, or a hydride beside each metal atom, relaxed, undid that and relaxed again, and kept any form that was over 0.04 eV lower with no O–O or metal–metal bond. A wider search can still find lower ones. A sputtered or ALD film isn't made so, and its structure may differ.", "known_errors": "Such a form is almost never the stable one, and many sites have none. Of about 2,100, 99% lay over the mean of the two neighbouring charges in HSE06, and a neutral H atom by 1.7 to 3.2 eV. In eight small radicals in r²SCAN, each element's largest principal values were on average within 3% of those of PySCF with all electrons. In another, whose spin lies in a p orbital of O, r²SCAN's isotropic part there was 50% too large, and HSE06's 4%. At a Zn with spin in its d shell, the core's term that is left out can exceed the isotropic coupling. In six defects' cells in r²SCAN, four k-points moved the largest isotropic coupling by at most 3%, though in three the gap closed, so a larger cell, which wasn't tried, might not hold the electron so. LAK's and HSE06's values are at r²SCAN's structure, and would differ at their own. No second code has repeated a film.", "lab_check": "Against the largest principal values at ten nuclei, of interstitial Zn in ZnSe, H in CaF₂, muonium in MgO and the radicals ZnH, GaO and InO, HSE06's median miss was 5%, with eight within 30%, which passes our bars of 15% and three quarters. r²SCAN's was 5%, and LAK's 6%. But the only Ga and In among them, in GaO and InO, were 46 and 68% too small in HSE06, 30 and 44% in r²SCAN, and 10 and 12% in LAK. We found no measured coupling of a vacancy, or in a film.", "series": "Hyperfine couplings: oxygen vacancies in amorphous In–Ga–Zn oxide (In:Ga:Zn = 2:1:1)", "cell": {"name": "cell 7, site 111, from a later search", "atoms_with_no_defect": "In36 Ga18 Zn18 O99", "side_Å": 13.11, "film's_density_g/cm³": 6.1}, "charge": "+1", "metals_about_the_vacant_site_in_the_perfect_film": "In3Zn", "atoms_within_4_Å_of_the_defect_or_described_below,_by_their_numbers_in_this_cell,_xyz_in_Å": "the vacant site: 0.00 0.00 0.00; In 23: -0.64 1.64 -1.13; Zn 61: 1.20 -0.62 -1.71; In 27: -1.52 -0.56 1.58; O 106: -0.06 0.88 2.27; In 24: 1.79 0.07 1.69; O 139: 2.53 0.04 -0.35; O 166: -0.23 -2.30 1.62; O 169: 0.37 0.74 -2.83; O 158: 0.40 -2.61 -1.37; O 118: -2.22 -2.07 -0.16; O 83: 1.49 2.51 -0.89; O 147: -2.63 0.93 -1.34; Ga 38: -0.71 -3.19 0.05; O 164: -0.94 3.21 0.33; O 79: 2.60 -1.81 1.69; O 111: -3.32 0.61 1.74; O 136: -1.59 -1.42 -3.21; Ga 53: 0.86 3.77 0.33; Ga 36: 3.38 1.63 -1.10", "about_this_form": ["In r²SCAN this form's highest filled level lies over the conduction edge or within 0.6 eV of it, so in a larger cell the band may take its electrons."], "electrons": "one more than O²⁻, OH⁻, H⁻ and H₂ need", "spin's_spread": {"r²SCAN": 0.129, "LAK": 0.109, "HSE06": 0.092}, "atom_with_the_most_spin_in_its_sphere": {"r²SCAN": "In 23", "LAK": "In 23", "HSE06": "In 23"}, "nuclei,_which_are_any_H_and_the_atoms_with_the_most_spin_or_contact_density": [{"nucleus": "¹¹⁵In of atom 23", "neighbours": "O at 2.12, 2.13, 2.17, 2.17 and 2.32 Å; nearest metal Zn at 2.97 Å", "from_the_defect_Å": 2.09, "in_the_perfect_film": "O at 2.11, 2.11, 2.13, 2.17, 2.18 and 2.43 Å; nearest metal Zn at 2.91 Å", "moved_from_there_Å": 0.01, "spin_in_s,_p_and_d": {"r²SCAN": "0.050 0.033 0.007", "LAK": "0.055 0.039 0.007", "HSE06": "0.060 0.036 0.008"}, "isotropic_coupling_MHz": {"r²SCAN": 1520, "LAK": 1539, "HSE06": 1690}, "principal_values_MHz": {"r²SCAN": [1481, 1481, 1599], "LAK": [1492, 1493, 1633], "HSE06": [1645, 1646, 1780]}}, {"nucleus": "¹¹⁵In of atom 27", "neighbours": "O at 2.14, 2.15, 2.17, 2.17 and 2.41 Å; nearest metal Ga at 3.15 Å", "from_the_defect_Å": 2.27, "in_the_perfect_film": "O at 2.17, 2.17, 2.17, 2.17, 2.19 and 2.59 Å; nearest metal In at 3.19 Å", "moved_from_there_Å": 0.13, "spin_in_s,_p_and_d": {"r²SCAN": "0.042 0.018 0.003", "LAK": "0.043 0.020 0.003", "HSE06": "0.049 0.020 0.004"}, "isotropic_coupling_MHz": {"r²SCAN": 1284, "LAK": 1193, "HSE06": 1395}, "principal_values_MHz": {"r²SCAN": [1260, 1262, 1328], "LAK": [1166, 1168, 1245], "HSE06": [1368, 1370, 1447]}}, {"nucleus": "¹⁷O of atom 147", "neighbours_(and_how_many_O_each_metal_has)": "Zn at 2.06 Å (4 O), In at 2.11 Å (5 O), In at 2.12 Å (5 O), In at 2.40 Å (6 O)", "from_the_defect_Å": 3.09, "in_the_perfect_film": "Zn at 2.04 Å (4 O), In at 2.09 Å (5 O), In at 2.11 Å (6 O), In at 2.40 Å (6 O)", "moved_from_there_Å": 0.03, "spin_in_s,_p_and_d": {"r²SCAN": "0.006 0.037 0.000", "LAK": "0.006 0.042 0.000", "HSE06": "0.007 0.036 0.000"}, "isotropic_coupling_MHz": {"r²SCAN": -56.1, "LAK": -59.0, "HSE06": -62.1}, "principal_values_MHz": {"r²SCAN": [-49.0, -49.1, -70.3], "LAK": [-51.5, -51.6, -73.9], "HSE06": [-54.5, -54.8, -76.8]}}, {"nucleus": "¹⁷O of atom 106", "neighbours_(and_how_many_O_each_metal_has)": "Ga at 1.90 Å (4 O), In at 2.11 Å (4 O), In at 2.17 Å (5 O)", "from_the_defect_Å": 2.44, "in_the_perfect_film": "Ga at 1.83 Å (4 O), In at 2.14 Å (5 O), In at 2.17 Å (6 O)", "moved_from_there_Å": 0.29, "spin_in_s,_p_and_d": {"r²SCAN": "0.010 0.022 0.000", "LAK": "0.010 0.028 0.000", "HSE06": "0.012 0.020 0.000"}, "isotropic_coupling_MHz": {"r²SCAN": -95, "LAK": -96, "HSE06": -108}, "principal_values_MHz": {"r²SCAN": [-90, -91, -105], "LAK": [-91, -91, -107], "HSE06": [-102, -103, -118]}}, {"nucleus": "⁶⁷Zn of atom 61", "neighbours": "O at 1.93, 1.95, 2.01 and 2.17 Å; nearest metal In at 2.97 Å", "from_the_defect_Å": 2.18, "in_the_perfect_film": "O at 1.96, 2.04, 2.05, 2.10 and 2.31 Å; nearest metal In at 2.91 Å", "moved_from_there_Å": 0.14, "spin_in_s,_p_and_d": {"r²SCAN": "0.008 0.004 0.003", "LAK": "0.007 0.003 0.004", "HSE06": "0.008 0.004 0.003"}, "isotropic_coupling_MHz": {"r²SCAN": 36.5, "LAK": 32.1, "HSE06": 36.8}, "principal_values_MHz": {"r²SCAN": [35.0, 35.3, 39.1], "LAK": [30.3, 30.6, 35.2], "HSE06": [35.2, 35.6, 39.6]}}, {"nucleus": "¹¹⁵In of atom 24", "neighbours": "O at 2.04, 2.10, 2.11 and 2.18 Å; nearest metal Zn at 2.94 Å", "from_the_defect_Å": 2.47, "in_the_perfect_film": "O at 2.09, 2.14, 2.15, 2.15 and 2.23 Å; nearest metal Zn at 3.06 Å", "moved_from_there_Å": 0.33, "spin_in_s,_p_and_d": {"r²SCAN": "0.010 0.002 0.000", "LAK": "0.009 0.001 0.000", "HSE06": "0.011 0.002 0.000"}, "isotropic_coupling_MHz": {"r²SCAN": 310, "LAK": 254, "HSE06": 313}, "principal_values_MHz": {"r²SCAN": [307, 308, 316], "LAK": [251, 252, 260], "HSE06": [309, 310, 320]}}], "ESR_pattern's_standard_deviation_mT": {"whole": {"r²SCAN": 208.7, "LAK": 202.8, "HSE06": 228.5}, "without_the_nucleus_that_adds_most": {"r²SCAN": 138.5, "LAK": 127.1, "HSE06": 148.6}}, "run_times": ["r²SCAN single point with spin, and hyperfine couplings, in VASP (170 atoms): 1,937 s on 16 vCPUs (AMD EPYC).", "LAK single point with spin, and hyperfine couplings, in VASP (170 atoms): 2,571 s on 16 vCPUs (AMD EPYC).", "HSE06 single point with spin, and hyperfine couplings, in VASP (170 atoms): 4,250 s on 32 vCPUs (Intel Xeon)."]}